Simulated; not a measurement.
{"formula": "TaW7", "space_group": "Im-3m", "property": "electric field gradients and quadrupole couplings", "method": {"name": "r²SCAN", "program": "dft", "known_error": "In our tests on 74 crystals, 83 quadrupole couplings of various elements lay typically 10% from the measured ones, and within 25% four times in five, though small ones can be far off."}, "notes": ["The gradients are for atoms at rest. Vzz is the tensor's principal value of largest size. A site's number counts its element's sites in the structure's order.", "Spin–orbit coupling is left out, which can move the gradients at and beside Ta and W. In our tests it moved some heavy elements' by next to nothing, and Bi's in Bi₂Se₃ by over half.", "We haven't compared a gradient at W1 and W2 with measurement, so the known error doesn't cover it."], "structure": {"cell": {"a": 6.361}, "sites": [["Ta", "2a", 0, 0, 0], ["W", "6b", 0, 0.5, 0.5], ["W", "8c", 0.25, 0.25, 0.25]], "relaxed_in": "r²SCAN", "starting_structure": "an ordered model of a disordered alloy, made by putting other elements into a structure from the Materials Project or the Crystallography Open Database and relaxing it with the learned potential PET-OMat"}, "values": {"sites": {"Ta": {"Vzz_1e21_V_per_m2": 0.0}, "W1": {"Vzz_1e21_V_per_m2": -4.72, "asymmetry": 0.0, "Vzz_axis": "along ⟨100⟩"}, "W2": {"Vzz_1e21_V_per_m2": 4.66, "asymmetry": 0.0, "Vzz_axis": "along ⟨111⟩ (towards a neighbouring Ta)"}}}, "ground_state": {"method": "r²SCAN", "program": "dft", "energy_above_hull_meV_per_atom": 2, "magnetic_order": "none"}, "notes_on_the_results": {"notes": ["At W1, a coarser mesh of k-points changes the gradient by 5%.", "At W2, a coarser mesh of k-points changes the gradient by 5%.", "By Löwdin's projections, W1's d orbitals hold 4.98 electrons, and dxy + dx²−y² − (dxz + dyz)/2 − dz² is −0.02, with z along the axis of Vzz; W2's d orbitals hold 5.01 electrons, and dxy + dx²−y² − (dxz + dyz)/2 − dz² is −0.08, with z along the axis of Vzz. These counts move charge from anions to cations, so they compare only between sites with like neighbours, and to about 0.03 electron. A positive imbalance makes Vzz more positive, but uneven p orbitals, which aren't counted, often outweigh it."]}, "run_times": {"this_property": ["r²SCAN single point with electric field gradients, 2 runs (8 atoms): 8 s (12×12×12 k-mesh) and 12 s (15×15×15 k-mesh) on 4 vCPUs (AMD EPYC).", "r²SCAN single point (8 atoms, 9×9×9 k-mesh): 8 s on 4 vCPUs (AMD EPYC).", "Together these used 1.9 vCPU-minutes."]}}